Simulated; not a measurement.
{"title": "H• breaking the Si–N back bond of (*NH)₃SiF, from the N side, on α-cristobalite SiO₂(101) with 4.9 single silanols per nm²", "sort": "a radical's attack on a back bond", "process": "chemical etching, by neutral molecules or atoms in a vacuum, with no ions, light or solvent", "equation": "(*NH)₃SiF + H(g) → (*NH)₂SiF• + *NH₂", "notation": "A star marks an atom that is bound to the rest of the solid, a dot a dangling bond, and (g) one molecule or atom in the gas.", "surface": "α-cristobalite SiO₂(101) with 4.9 single silanols per nm². NH took the place of three of the O atoms that bind the reacting atom to the solid. On the reacting Si atom, F took the place of OH.", "molecules": ["H, hydrogen atom"], "series": [{"series": "A radical breaks one of a surface atom's bonds (the etchant: H; the surface: α-cristobalite SiO₂(101) with 4.9 single silanols per nm²; the site: 1; the bond: to *NH (a back bond); the atom's end groups: F; the atom's bonds to the solid: 3; the atom's replaced neighbours: 3 NH)", "what_changes": "the atom that the radical attacks", "here": "its neighbour"}, {"series": "A radical breaks one of a surface atom's bonds (the etchant: H; the surface: α-cristobalite SiO₂(101) with 4.9 single silanols per nm²; the site: 1; the atom's end groups: F; the atom's bonds to the solid: 3; the atom that the radical attacks: its neighbour; the kind of bond: one to the solid)", "what_changes": "the atom's replaced neighbours, and where an atom has unlike bonds the one that breaks", "here": "3 NH, bond to *NH (a back bond)"}], "method": {"slab": "The slab was cut from the bulk crystal, with two sheets of tetrahedra. Its lowest layers are held at the bulk's places, and their cut bonds are capped with H. Its top was annealed with the learned potential PET-MAD-S 1.6, and r²SCAN+rVV10 then chose among several forms. For this record DFT relaxed all but the 40 held atoms of the slab's 114 (Si₃₂N₃H₁₈O₆₀F), in a periodic cell of 12.86 by 12.86 Å at 99° (1.63 nm²) that is 22.5 Å high.", "dft": "Plane-wave PAW DFT, with a cutoff of 570 eV (around which the plane waves fade out), the Γ point alone, Gaussian smearing of 0.01 eV and a dipole correction. Each gas is one molecule in a box, at the same cutoff. Structures were converged on r²SCAN+rVV10's own forces, to 0.03 eV/Å unless a doubt says otherwise, by our optimiser, in which a learned potential only chooses the next point. Each energy is then a single point with a search for lower electronic states, magnetic ones included. The values in HSE06-D3(BJ), rev-vdW-DF2, RPBE and ωB97M-V are such single points on r²SCAN+rVV10's structures, and not those methods' own minima or saddles. RPBE has no dispersion term, so can put a state that dispersion binds, as it does a large adsorbed molecule, far too high.", "search": "Paths were searched with the potential PET-MAD (PET-MAD-S 1.6, learned from r²SCAN without spin), with D3(BJ) added. From 3 choices of reacting atoms it relaxed 156 poses with the bonds half made, tried to climb from 8 of them to saddles, and drove the bonds from 16 other starts, and found 17 paths, repeats included. One of the lowest paths was then tried in DFT. Each saddle has a negative curvature in DFT, and was followed down on both sides. A lower path, or another reaction altogether, may exist. Any barrier between the gas and the path's start wasn't searched for in DFT. Beside those counts, a second search from 25 new starts, with another learned potential, offered DFT one further path. The path that is given came from it. Paths that begin after some other reaction were refused. The lowest product was also sought by a second search, from new starts. Products with no other broken bond were also sought from every side of the bond. In a further try DFT led the etchant to the bond along 5 open lines, which PET-MAD had helped to choose. On a line, one of the etchant's atoms was held near points 0.2 Å apart while the rest relaxed roughly, and was then let go. Saddles were sought freely from the humps of any line that ended as asked. Of 5 starts, 3 gave the step's new bonds with no other change, and none took the etchant to another atom or bond. That gave no sound path that is over 0.1 eV lower.", "clusters": "A value “on a cluster” is the slab's in HSE06-D3(BJ), plus the named method's less HSE06-D3(BJ)'s on H9FN3Si2, which is cut from each structure around the reacting atoms, with H on its 5 cut bonds. A gas is its own cluster. Those runs are the DFT code's, all-electron and scalar-relativistic, with the functionals in x2c-TZVPPall with added diffuse functions, and with no counterpoise correction. CCSD(T) is on restricted Hartree–Fock orbitals, with a frozen core and frozen natural orbitals, in x2c-TZVPPall, and MP2 adds the step to x2c-QZVPPall with diffuse functions, without extrapolating. Whatever the cluster leaves out, such as most of a molecule's binding by dispersion, stays the hybrid's. As a test of the cut, the change from r²SCAN+rVV10 to HSE06-D3(BJ) in the reaction energy differs by 0.08 eV between cluster and slab, or 41% of that value.", "zero_point_terms": "They are harmonic, from the vibrations of 10 atoms at and around the reacting bonds, with all the others held.", "warnings": "The optimiser's points go through the program's interface for dynamics, which can warn of a trajectory's energy whenever the search jumps to an unrelated structure. A real change of electronic state at a given structure shows against its single point, and is then listed as a doubt."}, "known_errors": ["For five abstractions of H from silanes and germane by H or Br atoms in the gas, whose measured activation energies are 0.03 to 0.22 eV, r²SCAN+rVV10 and HSE06-D3(BJ) gave no barrier, and CCSD(T) on r²SCAN+rVV10's paths was 67% too low, so all missed our mark. The highest step of one atom's removal didn't predict the measured activation energies of eight whole etches of Si and SiO₂, and missed our mark. Three of those, all by halogens or their atoms, had a stage for which no path to a stable product was found, and the other five were off by 0.8 eV on average (about 80%).", "In a random 44 steps with a whole barrier, a harder search from another seed moved that by a mean 0.04 eV (3%), and lowered no highest saddle by over 0.05 eV, but in two it found only a barrier 0.3 or 0.5 eV (5 or 48%) higher. Of eight with a partial or stray path, it lowered one by 1.05 eV (75% of those barriers' mean). Of 11 with no barrier, it gave a saddle in one. ", "Energies are electronic ones, extrapolated to no smearing, with no zero-point, thermal or entropy terms and no spin–orbit coupling. They hold for this slab and coverage, and the slab's size wasn't varied for this case.", "A radical's barrier depends on the side from which it comes, and even a harder search can miss the best side. "], "doubts": ["Semilocal DFT spreads an unpaired electron too widely, which usually lowers a radical's barriers, and can remove them.", "Some of these results are doubtful; see the notes after them."], "reacting_bonds": {"mechanism_searched": "The radical binds to N, and the bond parts. An attack on the bond's other atom is another step.", "site_and_mechanism": "directly", "bonds_to_form": ["N85–H115"], "bonds_to_break": ["Si81–N85"]}, "outcome": "One saddle was found on the path.", "values": [{"quantity": "barrier, for a part of the step", "definition": "The energy of the saddle less that of intermediate 1. That minimum lies above the reactants apart in CCSD(T) on a cluster and ωB97M-V on a cluster, so there the rise from the gas is larger.", "eV": {"r²SCAN+rVV10": 0.88, "CCSD(T) on a cluster": 1.15, "HSE06-D3(BJ)": 0.9, "rev-vdW-DF2": 0.55, "RPBE": 0.65, "ωB97M-V on a cluster": 1.08}, "agreement": "The slab's 3 methods with dispersion span 0.35 eV, or 40% of r²SCAN+rVV10's value.", "zero_point_term_to_add_eV": {"r²SCAN+rVV10": 0.2}}, {"quantity": "saddle's energy from the gas, for a part of the step", "definition": "The energy of the saddle less that of the reactants apart. It's negative where the saddle lies below the gas's level.", "eV": {"r²SCAN+rVV10": 0.81, "CCSD(T) on a cluster": 1.19, "HSE06-D3(BJ)": 0.93, "rev-vdW-DF2": 0.49, "RPBE": 0.75, "ωB97M-V on a cluster": 1.17}, "agreement": "The slab's 3 methods with dispersion agree on the sign, and span 0.44 eV, or 54% of r²SCAN+rVV10's value. RPBE, without dispersion, has the same sign as r²SCAN+rVV10.", "zero_point_term_to_add_eV": {"r²SCAN+rVV10": 0.25}}, {"quantity": "reverse barrier, for a part of the step", "definition": "The energy of the saddle less that of intermediate 2.", "eV": {"r²SCAN+rVV10": 0.69, "CCSD(T) on a cluster": 0.76, "HSE06-D3(BJ)": 0.69, "rev-vdW-DF2": 0.5, "RPBE": 0.53, "ωB97M-V on a cluster": 0.76}, "agreement": "The slab's 3 methods with dispersion span 0.19 eV, or 28% of r²SCAN+rVV10's value.", "zero_point_term_to_add_eV": {"r²SCAN+rVV10": -0.03}}, {"quantity": "largest rise, for a part of the step", "definition": "Each method's own largest rise from one state to a later one, between the reactants and the products, among the states that it calculated. In r²SCAN+rVV10 it's from intermediate 1 to the saddle.", "eV": {"r²SCAN+rVV10": 0.88, "CCSD(T) on a cluster": 1.19, "HSE06-D3(BJ)": 0.93, "rev-vdW-DF2": 0.55, "RPBE": 0.75, "ωB97M-V on a cluster": 1.17}, "agreement": "The slab's 3 methods with dispersion span 0.38 eV, or 43% of r²SCAN+rVV10's value.", "zero_point_term_to_add_eV": {"r²SCAN+rVV10": 0.2}}, {"quantity": "adsorption energy", "definition": "The energy of intermediate 1 less that of the reactants apart. It's negative where the gas binds, before it reacts. Only places near the reacting sites were searched.", "eV": {"r²SCAN+rVV10": -0.07, "CCSD(T) on a cluster": 0.04, "HSE06-D3(BJ)": 0.03, "rev-vdW-DF2": -0.06, "RPBE": 0.09, "ωB97M-V on a cluster": 0.08}, "agreement": "The slab's 3 methods with dispersion lie on both sides of zero, and span 0.10 eV. RPBE, without dispersion, has the opposite sign to r²SCAN+rVV10. CCSD(T) on a cluster has the opposite sign to r²SCAN+rVV10. ωB97M-V on a cluster has the opposite sign to r²SCAN+rVV10.", "zero_point_term_to_add_eV": {"r²SCAN+rVV10": 0.05}}, {"quantity": "reaction energy", "definition": "The energy of the path's end less that of the reactants apart. It's negative where the step releases energy. The product is the minimum in which this path ends, and may not be the lowest.", "eV": {"r²SCAN+rVV10": 0.2, "CCSD(T) on a cluster": 0.5, "HSE06-D3(BJ)": 0.31, "rev-vdW-DF2": 0.08, "RPBE": 0.37, "ωB97M-V on a cluster": 0.49}, "agreement": "The slab's 3 methods with dispersion agree on the sign, and span 0.23 eV, or 115% of r²SCAN+rVV10's value. RPBE, without dispersion, has the same sign as r²SCAN+rVV10.", "zero_point_term_to_add_eV": {"r²SCAN+rVV10": 0.28}}], "notes": ["Where two minima follow each other on the path, the saddle between them wasn't located. They can differ in conformation or in bonding.", "A separate search over sites and conformers found no product of this equation alone that lies more than 0.05 eV below this path's.", "No rate is given, since the barrier or the vibrations that were calculated don't support one."], "states": {"about": "All of these are r²SCAN+rVV10's, unless a key names another method. An atom's number is its place in the cell, and a bonded neighbour is any atom within about 1.3 times the sum of the covalent radii, which at a saddle can be a mere contact. Energies count from the surface before the step, with any arriving gas far away. An imaginary wavenumber is from DFT's curvature along a direction that the optimiser's model gave, so its size is a lower limit. Stiff vibrations are the harmonic ones above 1300 cm⁻¹, of the atoms around the reacting bonds alone. Atoms' moments are Hirshfeld's. A slab's gap and edges are those of the whole thin slab at its k-points, surface states and underside included, so they aren't the material's own. The dipole is the whole cell's, and is positive where its positive end is on top.", "in_order": [{"state": "the surface before the step", "is": "a minimum", "lengths_Å": {"Si81–N85": 1.7}, "stiff_vibrations_per_cm": [3515, 3519, 3544], "bonded_neighbours_Å": {"Si81": "F114 1.60, N85 1.70, N57 1.70, N78 1.71", "N85": "H111 1.01, Si61 1.70, Si81 1.70"}, "bader_charges_e": {"Si81": 3.28, "N85": -2.0}, "gap_eV": {"r²SCAN+rVV10": 5.53, "HSE06-D3(BJ)": 6.44}, "band_edges_from_the_vacuum_eV": {"r²SCAN+rVV10": {"highest_filled": -7.02, "lowest_empty": -1.49}, "HSE06-D3(BJ)": {"highest_filled": -7.77, "lowest_empty": -1.33}}, "dipole_e_Å": 0.0, "angles_deg": {"Si81–N85–Si61": 134}}, {"state": "the arriving gas", "is": "an atom of H", "bonded_neighbours_Å": {"H115": "none"}, "bader_charges_e": {"H115": 0.0}, "moments_muB": {"molecule": 1.0, "H115": 1.0}}, {"state": "the path's start", "is": "a minimum", "energy_eV": -0.05, "lengths_Å": {"N85–H115": 2.32, "Si81–N85": 1.72}}, {"state": "intermediate 1", "is": "a minimum", "energy_eV": -0.07, "lengths_Å": {"N85–H115": 2.36, "Si81–N85": 1.71}, "stiff_vibrations_per_cm": [3512, 3516, 3531], "bonded_neighbours_Å": {"Si81": "F114 1.60, N78 1.70, N57 1.70, N85 1.71", "N85": "H111 1.01, Si81 1.71, Si61 1.71", "H115": "none"}, "bader_charges_e": {"Si81": 3.28, "N85": -1.96, "H115": -0.04}, "moments_muB": {"cell": 1.0, "H115": 0.76}, "gap_eV": {"r²SCAN+rVV10": 3.4, "HSE06-D3(BJ)": 4.67}, "dipole_e_Å": 0.07}, {"state": "the saddle", "is": "a saddle", "energy_eV": 0.81, "lengths_Å": {"N85–H115": 1.04, "Si81–N85": 1.89}, "angles_deg": {"Si81–N85–H115": 103}, "imaginary_wavenumber_per_cm": 167, "stiff_vibrations_per_cm": [1507, 3017, 3249, 3496, 3518], "bonded_neighbours_Å": {"Si81": "F114 1.62, N78 1.70, N57 1.71, N85 1.89", "N85": "H111 1.03, H115 1.04, Si61 1.82, Si81 1.89", "H115": "N85 1.04"}, "bader_charges_e": {"Si81": 2.98, "N85": -1.77, "H115": 0.31}, "moments_muB": {"cell": 1.0, "Si81": 0.26, "H115": 0.13}, "gap_eV": {"r²SCAN+rVV10": 0.8, "HSE06-D3(BJ)": 0.97}, "dipole_e_Å": -0.28}, {"state": "intermediate 2", "is": "a minimum", "energy_eV": 0.12, "lengths_Å": {"N85–H115": 1.02, "Si81–N85": 2.35}, "stiff_vibrations_per_cm": [1577, 3479, 3517, 3548, 3553], "bonded_neighbours_Å": {"Si81": "F114 1.68, N57 1.72, N78 1.73, N85 2.35", "N85": "H115 1.02, H111 1.02, Si61 1.75, Si81 2.35", "H115": "N85 1.02"}, "bader_charges_e": {"Si81": 2.44, "N85": -1.54, "H115": 0.4}, "moments_muB": {"cell": 1.0, "Si81": 0.6, "N85": 0.11}, "gap_eV": {"r²SCAN+rVV10": 2.42, "HSE06-D3(BJ)": 2.9}, "dipole_e_Å": -0.03}, {"state": "the path's end", "is": "a minimum", "energy_eV": 0.2, "lengths_Å": {"N85–H115": 1.01, "Si81–N85": 2.47}, "stiff_vibrations_per_cm": [1578, 3501, 3521, 3559, 3577], "bonded_neighbours_Å": {"Si81": "F114 1.64, N57 1.73, N78 1.74", "N85": "H111 1.01, H115 1.01, Si61 1.73", "H115": "N85 1.01"}, "bader_charges_e": {"Si81": 2.44, "N85": -1.55, "H115": 0.4}, "moments_muB": {"cell": 1.0, "Si81": 0.62}, "gap_eV": {"r²SCAN+rVV10": 2.47, "HSE06-D3(BJ)": 2.95}, "dipole_e_Å": 0.03}]}, "structures": {"about": "Positions in Å of the reacting groups and the atoms that hold them, with the vacuum along +z. The minima and saddles are r²SCAN+rVV10's. The slab is periodic in its plane, so two bonded atoms may be printed a cell apart.", "the path's start": "N57 5.14 11.11 11.58; Si61 7.44 14.09 11.86; N78 3.73 13.29 12.51; Si81 5.08 12.29 12.80; N85 6.48 13.25 13.00; H111 7.01 13.00 13.83; F114 4.94 11.53 14.20; H115 5.65 14.91 14.40", "the saddle": "N57 5.26 11.24 11.55; Si61 7.56 14.02 11.77; N78 3.80 13.27 12.53; Si81 5.06 12.21 12.95; N85 6.76 13.03 13.07; H111 7.41 12.25 13.27; F114 5.05 11.05 14.08; H115 6.70 13.58 13.94", "the path's end": "N57 5.22 11.30 11.56; Si61 7.49 14.27 11.79; N78 3.59 13.25 12.60; Si81 4.73 12.02 13.05; N85 6.49 13.75 13.11; H111 7.02 13.27 13.82; F114 3.84 10.84 13.75; H115 5.97 14.49 13.56"}, "notes_on_the_results": {"doubts": ["Si81–N85 parted between intermediate 2 and the path's end, where no saddle was located, so the saddles given are those of other parts of the step."]}, "run_times": ["relaxations with the learned potential PET-MAD and D3(BJ) (114 atoms): 102 s on 8 vCPUs (Intel Xeon).", "r²SCAN+rVV10 relaxation, with the learned potential PET-MAD choosing the steps, 11 runs (114 to 115 atoms): 35 to 1,515 s each on 16 vCPUs (AMD EPYC, Intel Xeon).", "r²SCAN+rVV10 single point, with a search for lower electronic states, 16 runs (114 to 115 atoms): 60 to 356 s each on 16 vCPUs (AMD EPYC, AMD EPYC 9755, Intel Xeon).", "search for the step's paths with the learned potential PET-MAD and D3(BJ) (115 atoms): 2,950 s on 16 vCPUs (AMD EPYC).", "starts for a second search with the learned potential PET-MAD and D3(BJ) (115 atoms): 219 s on 8 vCPUs (Intel Xeon).", "searches for saddles and their ends with a learned potential, and not DFT (115 atoms): 86 s on one shared H100.", "single points on a second search's paths with the learned potential PET-MAD and D3(BJ) (115 atoms): 109 s on 4 vCPUs (Intel Xeon).", "r²SCAN+rVV10 relaxation of a molecule in the DFT code, with the learned potential PET-MAD choosing the steps (1 atoms): 28 s on 8 vCPUs (AMD EPYC).", "r²SCAN+rVV10 single point of a molecule in the DFT code, with a search for lower electronic states (1 atoms): 33 s on 8 vCPUs (AMD EPYC).", "r²SCAN+rVV10 search for saddles and their ends in the DFT code, with the learned potential PET-MAD choosing the steps (115 atoms): 12,077 s on 16 vCPUs (AMD EPYC).", "search for the lowest product with the learned potential PET-MAD and D3(BJ) (115 atoms): 340 s on 16 vCPUs (AMD EPYC).", "first guesses at the step's saddles with the learned potential PET-MAD and D3(BJ) (115 atoms): 408 s on 16 vCPUs (AMD EPYC).", "relaxations with a learned potential, and not DFT (115 atoms): 83 s on one shared H100.", "checks of the proposed structures with the learned potential PET-MAD and D3(BJ) (115 atoms): 33 s on 8 vCPUs (AMD EPYC).", "rev-vdW-DF2 single point of a molecule in the DFT code, with a search for lower electronic states (1 atoms): 14 s on 8 vCPUs (AMD EPYC).", "RPBE single point of a molecule in the DFT code, with a search for lower electronic states (1 atoms): 9 s on 8 vCPUs (AMD EPYC).", "HSE06-D3(BJ) single point of a molecule in the DFT code, with a search for lower electronic states (1 atoms): 10 s on 8 vCPUs (AMD EPYC).", "rev-vdW-DF2 single point, with a search for lower electronic states, 2 runs (114 to 115 atoms): 79 to 87 s each on 16 vCPUs (Intel Xeon).", "RPBE single point, with a search for lower electronic states, 2 runs (114 to 115 atoms): 37 to 39 s each on 16 vCPUs (AMD EPYC, Intel Xeon).", "HSE06-D3(BJ) single point, with a search for lower electronic states, 2 runs (114 to 115 atoms): 160 to 663 s each on 16 vCPUs (AMD EPYC, Intel Xeon).", "rev-vdW-DF2 single points on 3 structures in the DFT code, with a search for lower electronic states (115 atoms): 149 s on 16 vCPUs (AMD EPYC).", "RPBE single points on 3 structures in the DFT code, with a search for lower electronic states (115 atoms): 120 s on 16 vCPUs (AMD EPYC).", "HSE06-D3(BJ) single points on 3 structures in the DFT code, with a search for lower electronic states (115 atoms): 462 s on 16 vCPUs (AMD EPYC).", "r²SCAN+rVV10 force constants by finite differences in the DFT code, 5 runs (114 to 115 atoms): 434 to 2,542 s each on 16 vCPUs (AMD EPYC, AMD EPYC 9R45, Intel Xeon).", "r²SCAN+rVV10 force constants by finite differences in the DFT code (1 atoms): 32 s on 8 vCPUs (AMD EPYC).", "ωB97M-V single point, with a search for lower electronic states (115 atoms): 1,436 s on 16 vCPUs (Intel Xeon).", "search for open lines to the bond with the learned potential PET-MAD and D3(BJ) (115 atoms): 457 s on 16 vCPUs (AMD EPYC).", "r²SCAN+rVV10 search for a direct attack in the DFT code, with the learned potential PET-MAD choosing the steps, 5 runs (115 atoms): 692 to 1,431 s each on 16 vCPUs (AMD EPYC, Intel Xeon).", "search for an intact product with the learned potential PET-MAD and D3(BJ) (115 atoms): 496 s on 16 vCPUs (AMD EPYC).", "single points of a molecule or a capped cluster in HSE06-D3(BJ), ωB97M-V, r²SCAN+rVV10, in a triple-zeta basis, in the DFT code, 6 runs (1 to 15 atoms): 4 to 38 s each on 8 vCPUs (AMD EPYC, Intel Xeon).", "CCSD(T) of a molecule or a capped cluster in a triple-zeta basis, with MP2 in a quadruple-zeta one, in the DFT code, 5 runs (14 to 15 atoms): 57 to 293 s each on 16 vCPUs (AMD EPYC, AMD EPYC 9755, Intel Xeon).", "CCSD(T) of a molecule or a capped cluster in a triple-zeta basis, with MP2 in a quadruple-zeta one, in the DFT code (1 atoms): 3 s on 8 vCPUs (AMD EPYC)."]}